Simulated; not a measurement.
{"formula": "SrBiF5", "space_group": "C2/c", "property": "Bader charges", "method": {"name": "r²SCAN, with Bader's analysis of the density", "program": "our DFT code", "known_error": "In our tests on over 100 crystals, our DFT code's and VASP's mean charges of an element differed by 0.01 e in the median, and by about 0.3 e at most, in perchlorates, where our DFT code's match a calculation with all the electrons."}, "notes": ["A Bader charge is not an oxidation state: in a salt it's usually smaller, and in an alloy it also counts how the atoms share the space.", "Our own script averages the atoms' charges, and gives any maximum of the density on a bond between two like atoms of a non-metal or metalloid to those atoms.", "The values leave out spin–orbit coupling.", "The remaining notes are on the crystal's structure and ground state.", "Without spin–orbit coupling, the gap in r²SCAN of a compound of Pb, Bi or Po can be far wider than the real one, as it is in PbTe and Bi₂Te₃.", "With spin–orbit coupling a gap in r²SCAN is usually too narrow, so it needn't be nearer the real one than the gap without."], "values": {"mean_charges_e": {"Sr": 1.75, "Bi": 2.27, "F": -0.8}, "mean_basin_volumes_Å3": {"Sr": 16.6, "Bi": 15.7, "F": 13.7}}, "structure": {"cell": {"a": 4.363, "b": 16.026, "c": 5.783, "beta": 92.67}, "sites": [["Sr", "4e", 0, 0.179, 0.25], ["Bi", "4e", 0, 0.4225, 0.25], ["F", "4e", 0, 0.8689, 0.25], ["F", "8f", 0.0069, 0.3076, 0.9949], ["F", "8f", 0.2439, 0.4582, 0.6082]], "relaxed_in": "r²SCAN", "starting_structure": "a calculated one, made by putting other elements into a structure from the Materials Project or the Crystallography Open Database and relaxing it with the learned potential PET-OMat"}, "ground_state": {"method": "r²SCAN", "program": "our DFT code", "energy_above_hull_meV_per_atom": 21, "magnetic_order": "none"}, "run_times": {"this_property": ["Our DFT code, r²SCAN single point with Bader charges (14 atoms, 216 k-points): 8 s on 16 vCPUs (AMD EPYC)."]}}